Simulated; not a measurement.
{"material": "amorphous Si₇₇Y₂₃ oxide", "nominal_atomic_percent": {"O": 65.34, "Si": 26.69, "Y": 7.97}, "how_its_cells_were_made": "The learned potential PET-MAD-S 1.6 cooled 6 melts of about 100 atoms (starting temperature 4000 to 4400 K) at 88 to 96 K/ps, with its pressure corrected to DFT's, to 45% of their starting temperature, and then to 300 K in a few ps. VASP, in r²SCAN+rVV10 without spin, then relaxed each glass's atoms and volume at 0 K. Springs kept the hot anions from pairing. So fast a quench leaves more disorder than a real glass has, and the composition may really crystallise or unmix.", "cell": "Number 3 of 6. One cell's values scatter about the glass's.", "atoms_in_the_cell": {"O": 66, "Si": 27, "Y": 8}, "structure": {"method": "A learned potential's quench, last relaxed in r²SCAN+rVV10 by our DFT code.", "cubic_cell_side_angstrom": 11.255, "positions_angstrom": {"O": [[9.58, 9.37, 9.94], [8.27, 10.27, 4.73], [0.79, 5.31, 10.83], [8.75, 2.03, 5.2], [9.68, 5.32, 0.98], [10.02, 0.0, 2.61], [10.6, 11.25, 0.03], [6.24, 2.58, 4.3], [8.93, 6.25, 3.34], [0.5, 8.76, 3.64], [1.82, 10.0, 7.97], [5.82, 10.09, 3.44], [6.78, 4.91, 2.58], [5.5, 3.82, 0.75], [4.18, 8.08, 7.45], [6.09, 0.23, 5.64], [6.7, 2.61, 6.8], [7.78, 4.52, 5.04], [4.3, 6.04, 9.12], [8.45, 7.51, 8.32], [10.85, 2.25, 1.48], [2.91, 10.91, 10.2], [9.59, 4.5, 9.92], [3.76, 1.83, 0.2], [5.42, 3.12, 9.65], [2.18, 7.78, 1.76], [7.31, 9.95, 11.1], [7.25, 0.29, 8.02], [1.32, 0.23, 1.81], [3.05, 8.3, 9.72], [7.84, 7.51, 10.87], [4.32, 3.82, 3.15], [7.1, 5.13, 8.9], [3.16, 4.24, 10.8], [1.98, 1.15, 7.0], [10.4, 4.15, 3.25], [4.64, 1.15, 7.52], [6.26, 8.9, 5.76], [1.01, 10.57, 5.44], [5.46, 0.25, 10.42], [4.36, 7.16, 5.18], [3.25, 3.31, 7.83], [2.61, 5.97, 7.04], [10.86, 8.75, 1.14], [4.95, 4.41, 5.65], [10.77, 0.12, 7.38], [4.42, 1.15, 3.15], [4.33, 6.0, 1.92], [0.85, 9.32, 10.25], [6.65, 6.86, 4.23], [2.94, 9.79, 3.85], [9.01, 2.65, 8.51], [2.0, 8.14, 5.75], [6.56, 0.62, 1.56], [0.44, 1.9, 3.99], [9.14, 5.15, 7.37], [10.29, 6.97, 10.16], [3.58, 2.25, 5.31], [1.6, 3.72, 2.41], [4.25, 10.63, 1.31], [6.6, 6.44, 6.81], [7.91, 1.29, 10.67], [0.19, 3.99, 8.12], [5.69, 8.34, 9.65], [5.69, 8.22, 1.07], [0.19, 6.47, 2.41]], "Si": [[4.4, 3.23, 10.9], [11.03, 0.61, 1.55], [5.31, 0.07, 2.45], [6.85, 0.23, 0.01], [3.21, 7.27, 6.39], [6.54, 8.5, 11.04], [5.95, 7.35, 5.59], [0.64, 8.05, 2.2], [3.36, 1.98, 6.94], [5.24, 4.68, 2.14], [10.1, 5.54, 2.53], [6.71, 10.2, 4.89], [4.76, 3.22, 4.6], [7.46, 2.92, 5.31], [9.88, 4.01, 8.32], [2.21, 9.65, 9.51], [4.37, 7.63, 9.02], [7.87, 6.06, 7.83], [10.47, 5.52, 10.84], [1.67, 9.25, 4.66], [8.99, 7.84, 9.8], [0.23, 3.0, 2.81], [7.55, 5.58, 3.84], [6.2, 1.01, 7.06], [10.79, 9.66, 11.05], [1.05, 11.09, 7.05], [4.03, 0.26, 11.17]], "Y": [[9.93, 0.36, 4.68], [2.03, 4.86, 8.83], [2.24, 5.37, 1.28], [9.13, 0.5, 8.87], [5.2, 4.5, 7.77], [4.25, 8.24, 2.55], [7.52, 3.45, 10.29], [2.38, 0.8, 3.57]]}}, "density": {"method": "The volume that VASP's r²SCAN+rVV10 gave after the learned potential's quench.", "known_error": "It was 4% from the measured density (root mean square) in 45 oxide glasses and dense films.", "g_per_cm3": 2.94}, "thermal_conductivity": {"method": "Calculated by the harmonic theory of Allen and Feldman, in r²SCAN+rVV10 without spin, by our plane-wave PAW DFT code. That relaxed the cell's atoms again at its volume, to 0.003 eV/Å, and found its force constants by perturbation theory, at 500 eV and Γ. They were interpolated to 4×4×4 wavevectors, with the long-ranged forces of the Born charges. A mode's diffusivity sums its couplings to the others by the heat flux, and we gave that sum's delta function a Gaussian's standard deviation of 1.4 meV, which is four spacings of the lower half of the modes. The modes have Bose–Einstein statistics, and the structure is frozen at every temperature. Anharmonicity, the long free paths of sound waves, any electrons' heat and a film's interfaces are left out.", "known_error": "It usually reads low, and it failed its check on films. For about 55 bulk oxide glasses at room temperature, it gave a median 0.8 of the measured value, and 0.65 to 1.1 for eight in ten. About a quarter of those were measured as diffusivities, which we multiplied by our own heat capacities. For 19 oxide and nitride films the median was 0.8 too, but that range was 0.5 to 1.6, and it predicted the changes between one laboratory's films no better than assuming none. In–Zn and In–Ga–Zn oxides read 0.45 to 0.75, and no oxide of Hf or Zr could be checked. Other temperatures are nearly unchecked, and the cold values can be much lower still, as Si₃N₄'s was at 100 K.", "at_300_k_w_per_m_k": 0.722, "along_x_y_and_z_at_300_k_w_per_m_k": [0.72, 0.765, 0.68], "by_temperature_w_per_m_k": {"100 K": 0.371, "150 K": 0.505, "200 K": 0.599, "250 K": 0.669, "300 K": 0.722, "400 K": 0.797, "500 K": 0.844, "600 K": 0.876}}, "dielectric_response": {"method": "Perturbation theory in r²SCAN+rVV10 by our DFT code, on a shifted 2×2×2 mesh, with the ions' part from the harmonic modes at Γ. One soft mode can dominate that part in a cell.", "known_error": "These weren't themselves checked against measurements. In 356 oxide cells both constants were a median 2% above those of a method in VASP, whose static constant erred by about 25% against measured oxides. That one was 1.6 to 1.8 times too high for five of nine films with much La or Zr, and only 0.4 to 0.6 of the four highest measured constants, those of Nb₂O₅, SrTa₂O₆, LaLuO₃ and a bismuth borate.", "electronic_dielectric_constant": 2.53, "static_dielectric_constant": 6.43, "mean_born_charges_e": {"O": -1.76, "Si": 3.23, "Y": 3.57}}, "run_times": ["r²SCAN+rVV10 relaxation, perturbation theory with a field and Allen–Feldman sums in our DFT code (101 atoms): 338 s on 16 vCPUs (AMD EPYC)."]}